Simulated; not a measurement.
{"formula": "K3MnSc3Se8", "space_group": "R-3m", "property": "magnetic ground state among collinear orders", "method": {"name": "r²SCAN+rVV10", "program": "dft", "known_error": "On insulators without a U in our tests, it told rightly whether a magnet has a net moment or is an antiferromagnet in 124 of 135, missed measured ordered moments by 0.4 μB on average, and gave an order to 9 of 22 that really have none. Its competing phases and elements may have used any of our builds. Put on one zero, their energies agreed within 0.13 meV per atom in nine of ten, but about one magnetic run in fifty ended in another state."}, "notes": ["The moments are spins alone, and a site's is that within a sphere whose radius is about 0.4 of its atom's shortest bond.", "A label such as Se2 counts that element's sites, in the structure's order."], "caution": "Some of these results are doubtful; see the notes after them.", "structure": {"cell": {"a": 7.739, "c": 22.995}, "sites": [["K", "9d", 0.5, 0, 0.5], ["Mn", "3a", 0, 0, 0], ["Sc", "9e", 0.5, 0, 0], ["Se", "6c", 0, 0, 0.2675], ["Se", "18h", 0.1585, 0.8415, 0.0628]], "relaxed_in": "r²SCAN+rVV10", "starting_structure": "a calculated one from the Alexandria database"}, "values": {"magnetic_order": "antiferromagnetic", "kind_of_order_is_decided_in_this_method": true, "net_moment_μB_per_formula_unit": 0.0, "site_moments_μB": {"Mn": [3.42, -3.42], "Se2": [0.06, -0.06]}, "list_of_orders": [{"order": "the ground state's order (spins opposed in 2/3 of the Mn–Mn pairs at 7.74 Å and 2/3 at 8.87 Å)", "energy_meV_per_magnetic_atom": -3.9}, {"order": "spins opposed in 2/3 of the Mn–Mn pairs at 7.74 Å and 1/3 at 8.87 Å", "energy_meV_per_magnetic_atom": -3.8}, {"order": "parallel spins", "energy_meV_per_magnetic_atom": 0}, {"order": "spins opposed in none of the Mn–Mn pairs at 7.74 Å and all at 8.87 Å", "energy_meV_per_magnetic_atom": 0.6}]}, "ground_state": {"method": "r²SCAN+rVV10", "program": "dft", "energy_above_hull_meV_per_atom": 45}, "notes_on_the_results": {"notes": ["By their coarse meshes of k-points, the list's energies can be several meV off.", "Spins are opposed in 2/3 of the Mn–Mn pairs at 7.74 Å and in 2/3 at 8.87 Å. The spins form alternating (012) layers, 5.8 Å apart. With its spins parallel, the net moment is 3.00 μB per formula unit, which counts the spin outside the spheres too.", "This is the lowest state found from four collinear starts. The list's distances and energies, per Mn, are from rougher runs with fewer k-points, on the structure relaxed from parallel spins. With the full k-points, and relaxed only where that promised a gain, this state lies 4.3 meV per Mn below parallel spins. Relaxing this order promised next to no gain, so its structure is the one to which the parallel start relaxed.", "Calculated moments can open a gap as narrow as this crystal's in one that is really a metal, as r²SCAN's do in TaSe₂, though a real gap may also be wider."]}}